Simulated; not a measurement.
{"step": "Ir(CH2CHCH2)3* + O* → Ir(CH2CHCH2)2(CH2CHCH)* + OH*", "face": "Ir(100)", "about": "Part of a network of reactions for the thermal atomic layer deposition of Ir on itself. The slab was cut from the crystal at rev-vdW-DF2's lattice (a = 3.859 Å), and is 7.7 Å thick, with its lowest 60% of atoms held. In rev-vdW-DF2 its surface energy is 22% above that of the lowest face that was tried, (111). In rev-vdW-DF2's tests of this slab with Cl, CO and an adatom, a finer k-mesh than the energies' moved an energy of adsorption by up to 0.009 eV (0.5%), a wider cell (where the site was the same) by 0.02 eV (0.9%), and more held layers by 0.06 eV (3.3%), where the percentages are of those energies' mean size. This face is as it was cut. A real clean Ir(100) takes on a denser, nearly hexagonal top layer, which many adsorbates undo, and which wasn't calculated.", "method": "Plane-wave PAW DFT in our DFT code. rev-vdW-DF2 made the structures and vibrations, from starts that learned potentials proposed, and r²SCAN+rVV10, optB88-vdW and RPBE are single points on those structures. optB88-vdW is close kin to rev-vdW-DF2, so their agreement shows little, and RPBE has no dispersion, so it binds large fragments too weakly. A star marks what is adsorbed. Each fragment is alone in its cell on a clean face, where a film that grows is crowded and rough. Energies are electronic, with no zero-point energy unless they say so. The slab is Ir125, with its lowest 75 atoms held, in a cell of 1.86 nm² by 27.5 Å, with a dipole correction. Its k-mesh is 2×2 shifted for structures and 3×3 shifted for energies, which are extrapolated from a Gaussian smearing of 0.2 eV. Each energy had a search for lower electronic states. rev-vdW-DF2's also tested for a magnet, and the other methods have spin only where it found one. Wavenumbers are with the slab held still, so by the reduced mass the stretch of a bond to one of its atoms is too low, by up to about half where that atom is much the lighter. Reactants and products are each at their lowest found, and apart, from runs that aren't among those timed here. For a metal complex that any cycle doses, a whole silane, H2, O2, O3 and N2O, that is only among the forms in which it lands from the gas. Atoms count as bonded within 1.22 times the sum of their covalent radii plus 0.1 Å, and hollows of different stacking aren't told apart.", "search": "The learned potential PET-MAD began 18 scans and 40 guesses with the bonds half made, and refined the lowest, which it also tried at 24 other places. Another learned potential climbed from 32 copies of the lowest tops. DFT tried 2 of the lowest paths, and a lower one may exist. Moves between sites and conformers are taken to be faster than the step. One calculator jumped between all these structures, which is the likely cause of any warning on its trajectory's energy.", "known_errors": ["Against 15 barriers of small molecules on Ru, Rh, Ir and NiAl, derived from measurements (three are those of functionals that match molecular beams, one of them RPBE), the mean absolute error was 0.41 eV (46% of the mean size) in rev-vdW-DF2, 0.50 (55%) in r²SCAN+rVV10, 0.35 (39%) in optB88-vdW and 0.16 (18%) in RPBE. On average rev-vdW-DF2 put the 7 from the gas 0.56 eV (77%) too low, the 5 splittings on the surface 0.29 eV (31%) too low and the 3 recombinations 0.28 eV (22%) too high. In rev-vdW-DF2, 29 differences between them of over 0.2 eV (0.87 on average) were 58% off, and 86% had the right sign. So rev-vdW-DF2 missed our pass mark (0.2 eV and 25%, with differences under 50% off and 85% right in sign). RPBE met it. Trends between faces are barely tested. No measured case had a halogen, a precursor or a large ligand, or was on Mo or a silicide.", "In all 26 whole reactions that were checked against tabulated enthalpies (of metal halides, carbonyls and RuO₄), all four methods put the way from the gaseous precursor to the film too far uphill, by a mean 1.6 to 1.9 eV a molecule (47% to 57% of the mean size). Their spread doesn't show this error, and how it's shared among the steps is unknown.", "A random 162 steps were searched again on PET-MAD alone, about three times as hard and from another seed. In rev-vdW-DF2 its top was over 0.1 eV lower (about 14% of a typical barrier) in 24, and that much higher in 11. Only 10 of the lower ones were converged saddles that lead to the products, and those were at most 0.5 eV lower.", "As a test of the program alone, VASP made r²SCAN+rVV10 single points on the same structures for 1099 steps of smaller fragments without spin. Its barriers differed from our DFT code's by a mean 0.004 eV (0.6% of their mean size), and by at most 0.03."], "outcome": "The top is a saddle that was converged on DFT's forces, with a negative curvature along its mode. DFT relaxations from its two sides gave the structures before and after it. Those could stop at 0.05 eV/Å, so either may be a shelf and no true minimum.", "top_above_the_reactants_eV": {"rev-vdW-DF2": 0.33, "r²SCAN+rVV10": 0.27, "optB88-vdW": 0.39, "RPBE": 0.49, "range": "0.22 eV, 59% of their mean size (0.12 eV without RPBE)"}, "reaction_energy_eV": {"rev-vdW-DF2": -3.85, "r²SCAN+rVV10": -4.19, "optB88-vdW": -3.67, "RPBE": -2.76, "range": "1.43 eV, 40% of their mean size (0.52 eV without RPBE)", "signs": "agree"}, "rates": {"about": "By transition-state theory, at kT/h over the highest in free energy of the top and the two sides, with no tunnelling, diffusion or count of equivalent paths. Where two fragments meet, a constant is per site, and is to be multiplied by both coverages. The adsorbate's atoms vibrate harmonically on a rigid slab, with imaginary modes and those under 50 cm⁻¹ raised to that, which understates the entropy of what is loosely bound.", "°C": [200, 300, 400], "forward": {"rev-vdW-DF2_zero_point_change_to_the_top_eV": -0.12, "rev-vdW-DF2_prefactor_over_the_top_at_300_°C_per_s": "5.8e+12", "log10_rate_constant_per_s": {"rev-vdW-DF2": [10.5, 11.0, 11.3], "r²SCAN+rVV10": [11.1, 11.4, 11.7], "optB88-vdW": [9.9, 10.4, 10.8], "RPBE": [8.8, 9.5, 10.0], "range": [2.3, 1.9, 1.7], "range_without_RPBE": [1.2, 1.0, 0.9]}}, "backward": {"rev-vdW-DF2_zero_point_change_to_the_top_eV": -0.12, "rev-vdW-DF2_prefactor_over_the_top_at_300_°C_per_s": "6.5e+13", "log10_rate_constant_per_s": {"rev-vdW-DF2": [-29.5, -21.9, -16.6], "r²SCAN+rVV10": [-32.6, -24.4, -18.7], "optB88-vdW": [-28.3, -20.9, -15.7], "RPBE": [-19.7, -13.8, -9.7], "range": [12.9, 10.6, 9.0], "range_without_RPBE": [4.3, 3.5, 3.0]}}}, "in_rev-vdW-DF2": {"apart": {"Ir(CH2CHCH2)3*": "C to 1 Ir (×3)", "O*": "O to 2 Ir", "Ir(CH2CHCH2)2(CH2CHCH)*": "Ir to 4 Ir; C to 1 Ir (×6)", "OH*": "O to 2 Ir"}, "along_the_path": {"before": {"eV_against_the_top_on_the_structures_mesh": -0.19, "parting_C15–H16_Å": 1.13, "forming_H16–O26_Å": 1.9, "bonded": "C to 1 Ir (×3); O to 2 Ir"}, "top": {"eV_against_the_top_on_the_structures_mesh": 0.0, "parting_C15–H16_Å": 1.33, "forming_H16–O26_Å": 1.33, "bonded": "C to 1 Ir (×2); C to 2 Ir; H to 1 Ir; O to 2 Ir"}, "after": {"eV_against_the_top_on_the_structures_mesh": -0.56, "parting_C15–H16_Å": 2.62, "forming_H16–O26_Å": 1.0, "bonded": "C to 1 Ir (×3); O to 2 Ir"}}, "at_the_top": {"bonds_to_the_slab_Å": {"C10–Ir(s)": [2.13], "C13–Ir(s)": [2.23], "C15–Ir(s)": [2.18, 2.47], "H17–Ir(s)": [1.92], "O26–Ir(s)": [2.0, 2.01]}, "own_bonds_Å": {"Ir1–C2": 2.19, "Ir1–C5": 2.13, "C2–C5": 1.41, "Ir1–C7": 2.11, "C5–C7": 1.45, "C10–C13": 1.47, "Ir1–C15": 2.2, "C13–C15": 1.47, "C15–H16": 1.33, "C15–H17": 1.16, "Ir1–C18": 2.13, "Ir1–C21": 2.13, "C18–C21": 1.43, "Ir1–C23": 2.18, "C21–C23": 1.42}, "bader_charge_e": -0.42, "bader_charges_e": {"Ir1": 0.61, "C2": -0.08, "C5": -0.08, "C7": -0.07, "C10": -0.11, "C13": -0.11, "C15": -0.47, "C18": -0.08, "C21": -0.07, "C23": -0.15, "O26": -0.89}, "work_function_eV": {"clean": 5.81, "with_it": 4.3}, "d_band_centre_of_the_bonded_atoms_when_clean_eV": -2.03, "largest_move_of_a_slab_atom_Å": 0.13, "wavenumbers_cm-1": "1157i 23 28 55 62 70 100 132 143 160 189 210 277 352 355 361 371 388 396 402 422 451 462 483 520 569 584 598 694 772 792 800 800 815 889 898 907 923 931 951 953 970 977 988 990 1007 1021 1046 1069 1136 1154 1167 1207 1208 1234 1267 1306 1365 1374 1393 1443 1445 1458 1469 2241 2943 3003 3005 3007 3008 3019 3048 3057 3069 3086 3093 3100 3103", "structure_Å": "Ir1 0.00 0.00 3.97; C2 -2.19 -0.07 4.01; H3 -2.50 0.69 4.74; H4 -2.68 -0.01 3.03; C5 -1.63 -1.29 4.43; H6 -1.70 -2.20 3.82; C7 -0.72 -1.19 5.55; H8 -1.02 -0.61 6.43; H9 -0.10 -2.06 5.78; C10 0.84 -3.15 2.13; H11 1.61 -3.71 2.68; H12 -0.17 -3.49 2.41; C13 1.05 -1.70 2.13; H14 1.99 -1.35 2.57; C15 -0.02 -0.71 1.89; H16 -0.07 0.61 1.85; H17 -1.07 -1.22 1.83; C18 0.09 1.65 5.32; H19 -0.22 2.52 4.74; H20 -0.38 1.56 6.30; C21 1.40 1.10 5.13; H22 1.91 0.55 5.93; C23 1.88 1.09 3.79; H24 2.80 0.54 3.54; H25 1.65 1.93 3.12; O26 -0.21 1.87 1.46; Ir(s) 1.14 -3.53 0.06; Ir(s) 1.23 -0.79 0.10; Ir(s) -1.66 -0.83 0.04; Ir(s) -1.66 1.96 0.09; Ir(s) 1.24 1.98 0.07"}}, "notes": ["Ir(CH2CHCH2)3* is taken as it lands from the gas, with no full bond from its Ir to the slab. A form with one may be much lower, and may be the one in which it lands on another face.", "Whatever has over nine atoms other than H is in a wider cell than the rest. Each energy is taken against its own cell's clean slab."], "run_times": ["a search for a fragment's poses with the learned potential PET-MAD (150 atoms): 2,155 s on 16 vCPUs (Intel Xeon).", "a search for a step's saddles with the learned potential PET-MAD (151 atoms): 3,828 s on 16 vCPUs (Intel Xeon).", "rev-vdW-DF2 search for a saddle and its ends in our DFT code, with the learned potential PET-MAD choosing the steps, 2 runs (151 atoms): 5,507 to 7,204 s each on 16 vCPUs (Intel Xeon).", "rev-vdW-DF2 relaxation of a slab in our DFT code (125 atoms): 186 s on 16 vCPUs (Intel Xeon).", "a run of our DFT code that needed more memory, 2 runs (125 to 151 atoms): 302 to 365 s each on 16 vCPUs (AMD EPYC, Intel Xeon).", "rev-vdW-DF2 single point on a slab in our DFT code, with a search for lower electronic states, 2 runs (125 to 151 atoms): 840 to 1,316 s each on 32 vCPUs (Intel Xeon).", "r²SCAN+rVV10 single point on a slab in our DFT code, with a search for lower electronic states, 2 runs (125 to 151 atoms): 524 to 1,096 s each on 16 vCPUs (AMD EPYC, Intel Xeon).", "optB88-vdW single point on a slab in our DFT code, with a search for lower electronic states, 2 runs (125 to 151 atoms): 178 to 229 s each on 16 vCPUs (AMD EPYC).", "RPBE single point on a slab in our DFT code, with a search for lower electronic states, 2 runs (125 to 151 atoms): 165 to 307 s each on 16 vCPUs (AMD EPYC, Intel Xeon).", "rev-vdW-DF2 single point on a slab in our DFT code, with a search for lower electronic states (125 atoms): 92 s on 16 vCPUs (AMD EPYC).", "searches for saddles and their ends with a learned potential, and not DFT (151 atoms): 11 s on one shared H100.", "rev-vdW-DF2 force constants of an adsorbate by finite differences in our DFT code, 5 runs (151 atoms): 1,579 to 3,814 s each on 16 vCPUs (AMD EPYC, Intel Xeon)."]}